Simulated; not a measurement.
{"formula": "BaBe2(BO3)2", "space_group": "C2/c", "property": "orbital make-up of the electronic states", "method": {"name": "r²SCAN, with Löwdin's projections of the states", "program": "our DFT code", "known_error": "In our tests on 61 crystals, our DFT code and VASP agreed within 0.05 eV on a centre and 1 point on a share nine times in ten, but another choice of orbitals often changes a share by 10 to 60% of itself, and typically moves a centre by 0.1 eV, or by 0.3 for an early metal's d and 0.7 for a metal's p."}, "notes": ["Our DFT code projects the states on free atoms' orbitals, made orthogonal by Löwdin's method, and our own script averages over energy, so counts and shares are approximate.", "A shell's centre is the mean energy of the middle 80% of its filled states, over all its element's atoms, and its marks are the means around their 10% and 90% points. Its count includes its share of the bonds, so a formally empty shell has one too.", "What a shell has below the lowest energy that is counted, as in the 2s bands of N, O and F, is left out, so its count can be short.", "Energies are from the valence-band top, and states are counted down to −12 eV, or −17 for Ba 5p. A shell may have gaps between its marks, so its centre is a mean and needn't be a level. Weight in a distant band can pull a mark far out, and the centre too.", "The shares of the highest filled and the lowest empty state are means over any states that are degenerate with them. Those within 0.3 eV can differ, since a flatter band nearby can outweigh that state.", "The rest of the states lies in shells that aren't named, such as most elements' outer s, or in no orbital, as between the atoms. At the lowest empty state it is so large that the named shells are a poor description. Most metals' empty p shells aren't projected on, so their neighbours' counts and shares take in part of that weight.", "The empty d shell of Ba is projected on for the shares, and not for the counts.", "The d shell of Ba is wide enough to take in part of the neighbours' states, so its weight in the filled states can be too high.", "These states are calculated without spin–orbit coupling, which would split Ba 5p.", "The remaining notes are on the crystal's structure and ground state.", "The gap in r²SCAN is typically 20 to 30% too narrow, by our tests."], "structure": {"cell": {"a": 11.588, "b": 4.548, "c": 9.413, "beta": 110.39}, "sites": [["Ba", "4e", 0, 0.0298, 0.25], ["Be", "8f", 0.2493, 0.4459, 0.8409], ["B", "8f", 0.1567, 0.4306, 0.5406], ["O", "8f", 0.1333, 0.4566, 0.8987], ["O", "8f", 0.1346, 0.1399, 0.5582], ["O", "8f", 0.2073, 0.3973, 0.1699]], "relaxed_in": "r²SCAN", "starting_structure": "a calculated one from the Open Quantum Materials Database"}, "values": {"filled_shells": {"Ba 5p": {"electrons_per_atom": 5.9, "centre_eV": -10.13, "lower_mark_eV": -10.3, "upper_mark_eV": -8.9}, "B 2p": {"electrons_per_atom": 1.1, "centre_eV": -4.42, "lower_mark_eV": -6.0, "upper_mark_eV": -2.6}, "O 2p": {"electrons_per_atom": 5.0, "centre_eV": -2.79, "lower_mark_eV": -6.0, "upper_mark_eV": -0.5}}, "shares_within_0.3_eV_of_the_valence_band_top_percent": {"O 2p": 95, "Ba 5d": 2, "the rest": 3}, "shares_within_0.3_eV_of_the_conduction_band_bottom_percent": {"Ba 5d": 48, "B 2p": 13, "O 2p": 10, "the rest": 29}, "shares_of_the_highest_filled_state_percent": {"O 2p": 97, "the rest": 2}, "shares_of_the_lowest_empty_state_percent": {"Ba 5d": 2, "B 2p": 1, "O 2p": 1, "the rest": 95}}, "ground_state": {"method": "r²SCAN", "program": "our DFT code", "energy_above_hull_meV_per_atom": 0, "magnetic_order": "none"}, "notes_on_the_results": {"notes": ["The highest energy at which Ba 5p holds most of the states is −9.92 eV, and the next band begins 3.00 eV above that."]}, "run_times": {"this_property": ["Our DFT code, r²SCAN single point with density of states, 2 runs (22 atoms, 108 k-points, 1,183-point k-mesh for the density of states): 62 to 69 s each on 16 vCPUs (Intel Xeon).", "Of these, the runs added for the analysis of the shells (methods run: r²SCAN) used 17 vCPU-minutes.", "Of these, the runs added for the analysis of the band edges (methods run: r²SCAN) used 18 vCPU-minutes.", "A calculation may also rest on runs that weren't added for it."]}}